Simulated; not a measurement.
{"formula": "C6H8FeN4O3", "space_group": "P-1", "property": "orbital make-up of the electronic states", "method": {"name": "r²SCAN+rVV10, with Löwdin's projections of the states", "program": "our DFT code", "known_error": "In our tests on 61 crystals, our DFT code and VASP agreed within 0.05 eV on a centre and 1 point on a share nine times in ten, but another choice of orbitals often changes a share by 10 to 60% of itself, and typically moves a centre by 0.1 eV, or by 0.3 for an early metal's d and 0.7 for a metal's p."}, "notes": ["Our DFT code projects the states on free atoms' orbitals, made orthogonal by Löwdin's method, and our own script averages over energy, so counts and shares are approximate.", "A shell's centre is the mean energy of the middle 80% of its filled states, over all its element's atoms, and its marks are the means around their 10% and 90% points. Its count includes its share of the bonds, so a formally empty shell has one too.", "What a shell has below the lowest energy that is counted, as in the 2s bands of N, O and F, is left out, so its count can be short.", "Energies are from the valence-band top, and states are counted down to −12 eV. A shell may have gaps between its marks, so its centre is a mean and needn't be a level. Weight in a distant band can pull a mark far out, and the centre too.", "The shares of the highest filled and the lowest empty state are means over any states that are degenerate with them. Those within 0.3 eV can differ, since a flatter band nearby can outweigh that state.", "The rest of the states lies in shells that aren't named, such as most elements' outer s, or in no orbital, as between the atoms. Most metals' empty p shells aren't projected on, so their neighbours' counts and shares take in part of that weight.", "The remaining notes are on the crystal's structure and ground state.", "In a crystal of molecules, the gap in r²SCAN+rVV10 was typically 35 to 45% narrower than by G₀W₀ in our tests."], "structure": {"cell": {"a": 6.792, "b": 7.509, "c": 9.311, "alpha": 77.34, "beta": 71.97, "gamma": 78.68}, "sites": [["Fe", "2i", 0.2696, 0.2835, 0.1349], ["C", "2i", 0.0247, 0.2079, 0.2246], ["C", "2i", 0.143, 0.762, 0.1131], ["C", "2i", 0.2048, 0.7167, 0.3691], ["C", "2i", 0.246, 0.4597, 0.2683], ["C", "2i", 0.2551, 0.5716, 0.4724], ["C", "2i", 0.3347, 0.2312, 0.4855], ["O", "2i", 0.1299, 0.8546, 0.7204], ["O", "2i", 0.2882, 0.4392, 0.8292], ["O", "2i", 0.4363, 0.0268, 0.82], ["N", "2i", 0.1993, 0.6464, 0.2454], ["N", "2i", 0.2792, 0.4162, 0.4093], ["N", "2i", 0.2788, 0.3866, 0.9592], ["N", "2i", 0.4464, 0.1091, 0.1667], ["H", "2i", 0.0265, 0.2132, 0.8664], ["H", "2i", 0.1746, 0.8625, 0.371], ["H", "2i", 0.2016, 0.8931, 0.0918], ["H", "2i", 0.2148, 0.6946, 0.0138], ["H", "2i", 0.2264, 0.1421, 0.485], ["H", "2i", 0.2764, 0.5639, 0.5834], ["H", "2i", 0.3253, 0.2367, 0.6032], ["H", "2i", 0.4934, 0.1757, 0.4276]], "relaxed_in": "r²SCAN+rVV10", "starting_structure": "a measured one from the Crystallography Open Database"}, "values": {"filled_shells": {"Fe 3d": {"electrons_per_atom": 6.5, "centre_eV": -1.99, "lower_mark_eV": -6.7, "upper_mark_eV": -0.2}, "C 2p": {"electrons_per_atom": 2.8, "centre_eV": -5.73, "lower_mark_eV": -9.3, "upper_mark_eV": -1.7}, "O 2p": {"electrons_per_atom": 4.1, "centre_eV": -6.22, "lower_mark_eV": -8.6, "upper_mark_eV": -1.0}, "N 2p": {"electrons_per_atom": 3.0, "centre_eV": -6.23, "lower_mark_eV": -9.3, "upper_mark_eV": -1.4}, "H 1s": {"electrons_per_atom": 0.6, "centre_eV": -6.29, "lower_mark_eV": -9.8, "upper_mark_eV": -4.1}}, "shares_within_0.3_eV_of_the_valence_band_top_percent": {"Fe 3d": 39, "C 2p": 21, "N 2p": 17, "O 2p": 14, "H 1s": 1, "the rest": 8}, "shares_within_0.3_eV_of_the_conduction_band_bottom_percent": {"N 2p": 45, "O 2p": 31, "Fe 3d": 13, "C 2p": 7, "the rest": 3}, "shares_of_the_highest_filled_state_percent": {"Fe 3d": 37, "C 2p": 21, "N 2p": 18, "O 2p": 14, "H 1s": 1, "the rest": 8}, "shares_of_the_lowest_empty_state_percent": {"N 2p": 45, "O 2p": 31, "Fe 3d": 11, "C 2p": 10, "the rest": 3}}, "ground_state": {"method": "r²SCAN+rVV10", "program": "our DFT code", "energy_above_hull_meV_per_atom": 391, "magnetic_order": "none"}, "notes_on_the_results": {"notes": ["The remaining notes are on the crystal's structure and ground state.", "Its volume ends 9% smaller than in the measured structure from which it began. The calculation leaves out thermal and zero-point expansion."]}, "run_times": {"this_property": ["Our DFT code, r²SCAN+rVV10 single point with density of states (44 atoms, 48 k-points, 504-point k-mesh for the density of states): 86 s on 16 vCPUs (AMD EPYC)."]}}